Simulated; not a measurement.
{"material": "Ge/Cd₀.₂₅Mg₀.₇₅S on Ge(110)", "family": "junctions between semiconductors of different families", "design": {"substrate": "Ge", "face": "110", "first": "Ge", "second": "Cd0.25Mg0.75S"}, "junction": "Ge/Cd₀.₂₅Mg₀.₇₅S on Ge(110)", "substrate": "Ge", "face": "110", "method": "VASP. Each layer is strained to the substrate's lattice and relaxed in r²SCAN+rVV10. Its band edges are HSE06's, plus the shift that spin–orbit coupling gives the valence edge in r²SCAN. A superlattice of the two, relaxed in r²SCAN, lines them up. An alloy's conduction edge is the centre of its lowest unfolded valley. Its valence edge comes from the centre of its cell's three top levels, split again by the standard three-band formula, with its parents' calculated splitting under this strain and the cell's own strength of spin–orbit coupling.", "check_against_measurements": {"summary": "Against 14 measured junctions between families, the barrier for holes missed by 0.38 eV on average and by up to 0.75. Ten have germanium or its tin alloy as one side, six of them from one laboratory, and all ten steps came out too large in size. Only two join a III–V to a II–VI, and both came out about 0.2 eV too small. The other two, with silicon and copper chloride, came out 0.6 eV too small, and silicon-rich layers were left out of these rules after that was seen. Ten were measured on (001), where the offset depends on the interface's make-up, and all were calculated on (110). Barriers for electrons missed by 0.34 on average, their changes were no better than predicting none, and the gaps weren't scored.", "properties": {"barrier for holes": {"bar": "missed, with values 0.38 eV off on average against a bar of 0.34, though its error in a change is 0.17 where predicting no change has 0.49", "least_change_taken_as_resolved": "0.65 eV"}}, "failed": {"barrier for electrons": "an error in a change of 0.34 eV, against a bar of 0.17 and 0.33 for predicting no change"}}, "limits": "The atoms are at rest and the interfaces abrupt. Each layer is taken as coherent and uniform, whether or not it could be grown so. This method's gaps are mostly too small, by up to about 0.3 eV in cubic III–V compounds, 0.5 in cubic II–VI ones and 0.9 in ZnO, so it can close a narrow gap that is really open. Real interfaces between families mix and dope each other, which is left out. Against the centre of the top levels in cells of 256 atoms, in r²SCAN without spin–orbit coupling, an alloy's valence edge was mostly within 0.04 eV, but up to 0.12 too low in alloys of very unlike anions, whose highest, partly localised level lay up to 0.18 above it. The small cell also mixes the valleys, so the conduction edge can lie 0.3 eV above the cell's lowest level, and is then uncertain by about 0.1.", "definition": "A barrier is the step in energy that a carrier meets in passing from the first layer into the second, as the mean of the superlattice's two interfaces. For electrons it is the second layer's conduction edge less the first's, and for holes the first layer's valence edge less the second's.", "barriers_eV": {"HSE06": {"electrons": 0.112, "holes": 2.793}, "HSE06 with spin–orbit coupling": {"electrons": 0.112, "holes": 2.88}}, "alignment_as_calculated": "of type I, with both carriers in the first layer, though its smaller barrier is near enough to zero for the method's error to change the type", "first_layer": {"material": "Ge", "cell": "four atoms", "unstrained_a_by_Vegards_law_A": 5.65, "mean_strain_in_plane_percent": 0.0, "strain_along_growth_axis_percent": -0.0, "mean_tensile_stress_in_plane_GPa": -0.1, "mean_bond_lengths_A": {"Ge–Ge": 2.447}, "band_gap_eV": {"HSE06": 0.812, "HSE06 with spin–orbit coupling": 0.716}, "HSE06_valleys_above_conduction_edge_eV": {"L": [-0.0, -0.0, 0.0, 0.0], "Γ": [0.09], "Δ": [0.24, 0.24, 0.24], "X": [0.44, 0.44, 0.44]}, "r2SCAN_splitting_of_top_two_valence_bands_eV": 0.0, "structure_before_relaxing": {"cell_A": [[3.995, 0.0, 0.0], [0.0, 5.65, 0.0], [0.0, 0.0, 3.995]], "symbols": ["Ge", "Ge", "Ge", "Ge"], "positions_A": [[0.0, 0.0, 0.999], [0.0, 1.412, 2.996], [1.998, 2.825, 2.996], [1.998, 4.238, 0.999]]}, "structure_after_relaxing": {"cell_A": [[3.995, 0.0, 0.0], [0.0, 5.65, 0.0], [0.0, 0.0, 3.995]], "symbols": ["Ge", "Ge", "Ge", "Ge"], "positions_A": [[0.0, 0.0, 0.999], [0.0, 1.412, 2.996], [1.998, 2.825, 2.996], [1.998, 4.238, 0.999]]}}, "second_layer": {"material": "Cd0.25Mg0.75S", "cell": "one special quasirandom structure of 32 atoms", "unstrained_a_by_Vegards_law_A": 5.701, "mean_strain_in_plane_percent": -0.89, "strain_along_growth_axis_percent": 0.94, "mean_tensile_stress_in_plane_GPa": -0.8, "mean_bond_lengths_A": {"Cd–S": 2.529, "Mg–S": 2.441}, "band_gap_eV": {"HSE06": 3.717, "HSE06 with spin–orbit coupling": 3.708}, "HSE06_valleys_above_conduction_edge_eV": {"Γ": [0.0], "X": [0.92, 0.91, 0.87], "Δ": [1.09, 1.09, 1.05], "L": [1.81, 1.82, 1.67, 1.7]}, "splitting_of_top_two_valence_bands_from_its_parents_under_this_strain_eV": 0.042, "small_cells_own_highest_level_above_the_valence_edge_eV": 0.066, "structure_before_relaxing": {"cell_A": [[7.99, 0.0, 0.0], [0.0, 11.3, 0.0], [0.0, 0.0, 8.106]], "symbols": ["Cd", "S", "Cd", "S", "Mg", "S", "Mg", "S", "Mg", "S", "Cd", "S", "Mg", "S", "Mg", "S", "Mg", "S", "Cd", "S", "Mg", "S", "Mg", "S", "Mg", "S", "Mg", "S", "Mg", "S", "Mg", "S"], "positions_A": [[0.0, 0.0, 1.013], [0.0, 1.412, 3.04], [1.998, 2.825, 3.04], [1.998, 4.238, 1.013], [0.0, 0.0, 5.066], [0.0, 1.412, 7.093], [1.998, 2.825, 7.093], [1.998, 4.238, 5.066], [0.0, 5.65, 1.013], [0.0, 7.062, 3.04], [1.998, 8.475, 3.04], [1.998, 9.888, 1.013], [0.0, 5.65, 5.066], [0.0, 7.062, 7.093], [1.998, 8.475, 7.093], [1.998, 9.888, 5.066], [3.995, 0.0, 1.013], [3.995, 1.412, 3.04], [5.993, 2.825, 3.04], [5.993, 4.238, 1.013], [3.995, 0.0, 5.066], [3.995, 1.412, 7.093], [5.993, 2.825, 7.093], [5.993, 4.238, 5.066], [3.995, 5.65, 1.013], [3.995, 7.062, 3.04], [5.993, 8.475, 3.04], [5.993, 9.888, 1.013], [3.995, 5.65, 5.066], [3.995, 7.062, 7.093], [5.993, 8.475, 7.093], [5.993, 9.888, 5.066]]}, "structure_after_relaxing": {"cell_A": [[7.99, 0.0, 0.0], [0.0, 11.3, 0.0], [0.0, 0.0, 8.138]], "symbols": ["Cd", "S", "Cd", "S", "Mg", "S", "Mg", "S", "Mg", "S", "Cd", "S", "Mg", "S", "Mg", "S", "Mg", "S", "Cd", "S", "Mg", "S", "Mg", "S", "Mg", "S", "Mg", "S", "Mg", "S", "Mg", "S"], "positions_A": [[-0.021, -0.005, 0.974], [-0.002, 1.339, 3.109], [2.015, 2.853, 3.062], [1.998, 4.278, 0.967], [-0.013, -0.022, 5.118], [-0.005, 1.468, 7.052], [2.0, 2.851, 7.12], [2.001, 4.292, 5.145], [-0.001, 5.677, 1.013], [-0.057, 7.018, 3.051], [2.011, 8.487, 3.071], [2.057, 9.864, 0.95], [-0.002, 5.677, 5.09], [0.002, 7.054, 7.122], [2.0, 8.446, 7.12], [2.0, 9.909, 5.169], [3.999, 0.021, 0.964], [3.998, 1.285, 3.048], [5.976, 2.862, 3.062], [5.993, 4.274, 0.961], [4.01, -0.014, 5.116], [4.0, 1.431, 7.105], [5.99, 2.853, 7.12], [5.99, 4.287, 5.151], [3.997, 5.676, 1.012], [4.064, 7.003, 3.056], [5.992, 8.499, 3.054], [5.919, 9.815, 0.999], [3.997, 5.677, 5.092], [3.994, 7.047, 7.118], [5.991, 8.446, 7.119], [5.993, 9.851, 5.104]]}}, "superlattice_before_relaxing": {"cell_A": [[7.99, 0.0, 0.0], [0.0, 11.3, 0.0], [0.0, 0.0, 32.257]], "symbols": ["Ge", "Ge", "Ge", "Ge", "Ge", "Ge", "Ge", "Ge", "Ge", "Ge", "Ge", "Ge", "Ge", "Ge", "Ge", "Ge", "Ge", "Ge", "Ge", "Ge", "Ge", "Ge", "Ge", "Ge", "Ge", "Ge", "Ge", "Ge", "Ge", "Ge", "Ge", "Ge", "Ge", "Ge", "Ge", "Ge", "Ge", "Ge", "Ge", "Ge", "Ge", "Ge", "Ge", "Ge", "Ge", "Ge", "Ge", "Ge", "Ge", "Ge", "Ge", "Ge", "Ge", "Ge", "Ge", "Ge", "Ge", "Ge", "Ge", "Ge", "Ge", "Ge", "Ge", "Ge", "Cd", "S", "Cd", "S", "Mg", "S", "Mg", "S", "Mg", "S", "Cd", "S", "Mg", "S", "Mg", "S", "Mg", "S", "Cd", "S", "Mg", "S", "Mg", "S", "Mg", "S", "Mg", "S", "Mg", "S", "Mg", "S", "Cd", "S", "Cd", "S", "Mg", "S", "Mg", "S", "Mg", "S", "Cd", "S", "Mg", "S", "Mg", "S", "Mg", "S", "Cd", "S", "Mg", "S", "Mg", "S", "Mg", "S", "Mg", "S", "Mg", "S", "Mg", "S"], "positions_A": [[7.99, 0.0, 0.999], [7.99, 1.412, 2.996], [1.998, 2.825, 2.996], [1.998, 4.238, 0.999], [7.99, 0.0, 4.994], [7.99, 1.412, 6.992], [1.998, 2.825, 6.992], [1.998, 4.238, 4.994], [7.99, 0.0, 8.989], [7.99, 1.412, 10.987], [1.998, 2.825, 10.987], [1.998, 4.238, 8.989], [7.99, 0.0, 12.984], [7.99, 1.412, 14.982], [1.998, 2.825, 14.982], [1.998, 4.238, 12.984], [7.99, 5.65, 0.999], [7.99, 7.062, 2.996], [1.998, 8.475, 2.996], [1.998, 9.888, 0.999], [7.99, 5.65, 4.994], [7.99, 7.062, 6.992], [1.998, 8.475, 6.992], [1.998, 9.888, 4.994], [7.99, 5.65, 8.989], [7.99, 7.062, 10.987], [1.998, 8.475, 10.987], [1.998, 9.888, 8.989], [7.99, 5.65, 12.984], [7.99, 7.062, 14.982], [1.998, 8.475, 14.982], [1.998, 9.888, 12.984], [3.995, 0.0, 0.999], [3.995, 1.412, 2.996], [5.993, 2.825, 2.996], [5.993, 4.238, 0.999], [3.995, 0.0, 4.994], [3.995, 1.412, 6.992], [5.993, 2.825, 6.992], [5.993, 4.238, 4.994], [3.995, 0.0, 8.989], [3.995, 1.412, 10.987], [5.993, 2.825, 10.987], [5.993, 4.238, 8.989], [3.995, 0.0, 12.984], [3.995, 1.412, 14.982], [5.993, 2.825, 14.982], [5.993, 4.238, 12.984], [3.995, 5.65, 0.999], [3.995, 7.062, 2.996], [5.993, 8.475, 2.996], [5.993, 9.888, 0.999], [3.995, 5.65, 4.994], [3.995, 7.062, 6.992], [5.993, 8.475, 6.992], [5.993, 9.888, 4.994], [3.995, 5.65, 8.989], [3.995, 7.062, 10.987], [5.993, 8.475, 10.987], [5.993, 9.888, 8.989], [3.995, 5.65, 12.984], [3.995, 7.062, 14.982], [5.993, 8.475, 14.982], [5.993, 9.888, 12.984], [7.969, 11.295, 16.955], [7.988, 1.339, 19.089], [2.015, 2.853, 19.043], [1.998, 4.278, 16.947], [7.977, 11.278, 21.098], [7.986, 1.468, 23.033], [2.0, 2.851, 23.1], [2.001, 4.292, 21.125], [7.989, 5.677, 16.994], [7.934, 7.018, 19.032], [2.011, 8.487, 19.052], [2.057, 9.864, 16.931], [7.989, 5.677, 21.071], [0.002, 7.054, 23.103], [2.0, 8.446, 23.101], [2.0, 9.909, 21.149], [3.999, 0.021, 16.945], [3.998, 1.285, 19.029], [5.976, 2.862, 19.043], [5.993, 4.274, 16.942], [4.01, 11.286, 21.097], [4.0, 1.431, 23.086], [5.99, 2.853, 23.101], [5.99, 4.287, 21.132], [3.997, 5.676, 16.993], [4.064, 7.003, 19.036], [5.992, 8.499, 19.035], [5.919, 9.815, 16.98], [3.997, 5.677, 21.073], [3.994, 7.047, 23.099], [5.991, 8.446, 23.1], [5.993, 9.851, 21.084], [7.969, 11.295, 25.093], [7.988, 1.339, 27.228], [2.015, 2.853, 27.181], [1.998, 4.278, 25.086], [7.977, 11.278, 29.237], [7.986, 1.468, 31.171], [2.0, 2.851, 31.239], [2.001, 4.292, 29.264], [7.989, 5.677, 25.132], [7.934, 7.018, 27.17], [2.011, 8.487, 27.19], [2.057, 9.864, 25.069], [7.989, 5.677, 29.209], [0.002, 7.054, 31.241], [2.0, 8.446, 31.239], [2.0, 9.909, 29.288], [3.999, 0.021, 25.083], [3.998, 1.285, 27.168], [5.976, 2.862, 27.181], [5.993, 4.274, 25.08], [4.01, 11.286, 29.235], [4.0, 1.431, 31.224], [5.99, 2.853, 31.239], [5.99, 4.287, 29.27], [3.997, 5.676, 25.131], [4.064, 7.003, 27.175], [5.992, 8.499, 27.173], [5.919, 9.815, 25.118], [3.997, 5.677, 29.211], [3.994, 7.047, 31.237], [5.991, 8.446, 31.238], [5.993, 9.851, 29.223]]}, "superlattice_after_relaxing": {"cell_A": [[7.99, 0.0, 0.0], [0.0, 11.3, 0.0], [0.0, 0.0, 32.257]], "symbols": ["Ge", "Ge", "Ge", "Ge", "Ge", "Ge", "Ge", "Ge", "Ge", "Ge", "Ge", "Ge", "Ge", "Ge", "Ge", "Ge", "Ge", "Ge", "Ge", "Ge", "Ge", "Ge", "Ge", "Ge", "Ge", "Ge", "Ge", "Ge", "Ge", "Ge", "Ge", "Ge", "Ge", "Ge", "Ge", "Ge", "Ge", "Ge", "Ge", "Ge", "Ge", "Ge", "Ge", "Ge", "Ge", "Ge", "Ge", "Ge", "Ge", "Ge", "Ge", "Ge", "Ge", "Ge", "Ge", "Ge", "Ge", "Ge", "Ge", "Ge", "Ge", "Ge", "Ge", "Ge", "Cd", "S", "Cd", "S", "Mg", "S", "Mg", "S", "Mg", "S", "Cd", "S", "Mg", "S", "Mg", "S", "Mg", "S", "Cd", "S", "Mg", "S", "Mg", "S", "Mg", "S", "Mg", "S", "Mg", "S", "Mg", "S", "Cd", "S", "Cd", "S", "Mg", "S", "Mg", "S", "Mg", "S", "Cd", "S", "Mg", "S", "Mg", "S", "Mg", "S", "Cd", "S", "Mg", "S", "Mg", "S", "Mg", "S", "Mg", "S", "Mg", "S", "Mg", "S"], "positions_A": [[7.99, 0.104, 1.102], [7.99, 1.707, 2.966], [1.998, 3.118, 2.998], [1.999, 4.351, 0.896], [7.989, 0.268, 4.957], [7.988, 1.688, 6.955], [1.996, 3.1, 6.999], [1.997, 4.507, 5.002], [7.988, 0.274, 8.949], [7.987, 1.679, 10.944], [1.994, 3.091, 10.996], [1.995, 4.513, 8.998], [7.988, 0.276, 12.938], [7.984, 1.62, 14.963], [2.028, 2.959, 14.866], [1.999, 4.537, 12.981], [7.992, 5.747, 1.097], [7.991, 7.353, 2.963], [1.998, 8.766, 3.001], [1.997, 10.011, 0.907], [7.99, 5.919, 4.961], [7.989, 7.337, 6.962], [1.997, 8.749, 7.001], [1.997, 10.156, 5.004], [7.988, 5.927, 8.964], [7.989, 7.334, 10.964], [1.995, 8.75, 10.998], [1.995, 10.163, 8.996], [7.989, 5.946, 12.973], [7.992, 7.19, 15.07], [2.001, 8.574, 14.863], [2.003, 10.177, 12.999], [3.996, 0.102, 1.096], [3.996, 1.706, 2.964], [5.993, 3.118, 3.002], [5.993, 4.355, 0.903], [3.995, 0.268, 4.959], [3.994, 1.687, 6.962], [5.991, 3.101, 6.999], [5.992, 4.508, 5.004], [3.994, 0.274, 8.962], [3.994, 1.681, 10.961], [5.991, 3.093, 10.994], [5.991, 4.514, 8.997], [3.993, 0.299, 12.974], [3.998, 1.529, 15.086], [5.958, 2.964, 14.852], [5.986, 4.544, 12.974], [3.995, 5.747, 1.1], [3.994, 7.352, 2.965], [5.992, 8.764, 2.993], [5.995, 10.009, 0.896], [3.994, 5.919, 4.96], [3.994, 7.336, 6.96], [5.991, 8.749, 7.0], [5.992, 10.155, 5.0], [3.993, 5.926, 8.959], [3.992, 7.34, 10.951], [5.991, 8.748, 11.008], [5.991, 10.161, 9.001], [3.99, 5.949, 12.951], [3.988, 7.174, 15.053], [5.984, 8.566, 14.883], [5.983, 10.175, 13.015], [7.959, 11.268, 16.897], [7.989, 1.091, 19.189], [2.005, 2.588, 19.051], [1.998, 4.095, 16.968], [7.98, 11.01, 21.16], [7.988, 1.208, 23.08], [2.013, 2.577, 23.092], [2.006, 4.038, 21.139], [7.987, 5.512, 17.053], [7.93, 6.754, 19.139], [1.998, 8.224, 19.029], [2.021, 9.704, 16.944], [7.986, 5.405, 21.157], [-0.001, 6.819, 23.141], [2.003, 8.193, 23.088], [2.001, 9.647, 21.141], [4.014, -0.187, 17.05], [3.997, 1.045, 19.138], [5.986, 2.593, 19.044], [5.992, 4.088, 16.953], [4.009, 11.02, 21.167], [4.002, 1.157, 23.143], [5.982, 2.576, 23.092], [5.986, 4.025, 21.141], [3.998, 5.515, 17.051], [4.062, 6.76, 19.133], [6.0, 8.223, 19.054], [5.962, 9.635, 17.018], [4.002, 5.416, 21.149], [3.997, 6.808, 23.137], [5.988, 8.204, 23.088], [5.992, 9.6, 21.085], [7.973, 11.042, 25.146], [7.992, 1.096, 27.278], [2.017, 2.608, 27.132], [2.001, 4.032, 25.05], [7.979, 11.004, 29.267], [7.99, 1.213, 31.233], [2.0, 2.645, 31.189], [2.002, 4.05, 29.207], [7.987, 5.413, 25.134], [7.932, 6.734, 27.187], [2.01, 8.199, 27.14], [2.06, 9.609, 25.052], [7.985, 5.408, 29.235], [-0.002, 6.88, 31.232], [1.998, 8.299, 31.216], [2.002, 9.657, 29.206], [4.011, -0.259, 25.133], [3.998, 1.039, 27.189], [5.978, 2.61, 27.135], [5.995, 4.02, 25.047], [4.011, 11.014, 29.235], [3.998, 1.212, 31.214], [5.994, 2.643, 31.208], [5.993, 4.031, 29.222], [4.003, 5.414, 25.136], [4.063, 6.716, 27.199], [5.99, 8.199, 27.136], [5.928, 9.55, 25.115], [4.005, 5.408, 29.252], [4.0, 6.885, 31.241], [5.995, 8.312, 31.183], [5.994, 9.608, 29.122]]}, "run_times": ["r²SCAN+rVV10 relaxation of a strained layer in VASP, 2 runs (4 to 32 atoms): 65 to 3,881 s each on 16 vCPUs (Intel Xeon).", "r²SCAN and HSE06 levels of a strained layer in VASP, 2 runs (4 to 32 atoms): 246 to 1,034 s each on 16 vCPUs (Intel Xeon).", "r²SCAN levels of a strained layer, without and with spin–orbit coupling, in VASP, 2 runs (4 to 32 atoms): 62 to 419 s each on 16 vCPUs (AMD EPYC, Intel Xeon).", "r²SCAN relaxation of the superlattice in VASP (128 atoms): 3,534 s on 60 vCPUs (AMD EPYC)."]}